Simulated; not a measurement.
{"formula": "Co2TiSi", "space_group": "Fm-3m", "property": "vacancy", "of": {"defect": "Ti vacancy", "charge": 0}, "method": {"name": "r²SCAN supercell, relaxed in a fixed cell", "program": "dft", "known_error": "In 25 pure metals the vacancy's energy was 0.3 eV from the measured one on average and up to 1.1 eV off; no alloy or metallic compound was checked, and of magnetic compounds only two oxides, whose O vacancies were 0.3 and 0.9 eV too high."}, "notes": ["It is in a ferromagnetic supercell of 64 atoms that repeats every 9.9 Å.", "In the compound the chemical potential of Ti is at most its element's, and wherever it is lower, the vacancy costs less by as much.", "The remaining notes are on the crystal's structure and ground state.", "r²SCAN can give a metal moments that are too large, or that the real one lacks, and can choose the wrong order."], "structure": {"cell": {"a": 5.714}, "sites": [["Co", "8c", 0.25, 0.25, 0.25], ["Ti", "4a", 0, 0, 0], ["Si", "4b", 0.5, 0.5, 0.5]], "relaxed_in": "r²SCAN", "starting_structure": "a calculated one from the Materials Project"}, "values": {"formation_energy_with_its_atom_put_in_its_element_eV": 3.41, "the_same_with_no_atom_moved_eV": 3.57, "element_as": "ω-Ti (space group P6/mmm, lower in r²SCAN than its usual form)", "change_of_net_moment_muB": -4.0}, "ground_state": {"method": "r²SCAN", "program": "dft", "energy_above_hull_meV_per_atom": 0, "magnetic_order": "ferromagnetic"}, "notes_on_the_results": {"notes": ["Relaxing moves the nearest atoms: 8 Co by 0.01 Å outwards; 6 Si by 0.05 Å inwards.", "A learned potential (PET-OMat) gave DFT its first guess. It also pushed the atoms around this vacancy to look for other minima, and the lowest that it reached in that way led DFT to a higher form. Also relaxed: the same site from a pushed guess, 0.03 eV higher (its largest move is Co's 1.55 Å and its shortest new contact is Co–Co at 2.42 Å)."]}, "run_times": {"this_property": ["The learned potential PET-OMat, relaxations of a supercell with a vacancy (63 atoms, 1 defect position): 35 s on 16 vCPUs (AMD EPYC).", "r²SCAN relaxation in a fixed cell, 3 runs (3×3×3 k-mesh, spin-polarised): from 24 s (63 atoms, 4 steps) to 85 s (63 atoms, 7 steps) on 16 vCPUs (AMD EPYC), summing to 2.3 min.", "r²SCAN single point, 2 runs (4 atoms, spin-polarised): 5 s (432 k-points) and 8 s (3,456 k-points) on 4 vCPUs (AMD EPYC).", "r²SCAN single point, 3 runs (63 atoms, spin-polarised): from 20 s (3×3×3 k-mesh) to 3.5 min (6×6×6 k-mesh) on 16 vCPUs (AMD EPYC), summing to 5.0 min.", "Together these used 2.1 vCPU-hours.", "Its runs, timed or not, include those on the perfect crystal, but not any shared ones behind its element's energy."]}}